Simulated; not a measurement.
{"formula": "Cu4Zn2Ge", "space_group": "Cmmm", "property": "Bader charges", "method": {"name": "r²SCAN, with Bader's analysis of the density", "program": "our DFT code", "known_error": "In our tests on over 100 crystals, our DFT code's and VASP's mean charges of an element differed by 0.01 e in the median, and by about 0.3 e at most, in perchlorates, where our DFT code's match a calculation with all the electrons."}, "notes": ["Sites are numbered by element in the order of the structure's list, and are given only where an element's atoms differ by 0.05 e or more.", "A Bader charge is not an oxidation state: in a salt it's usually smaller, and in an alloy it also counts how the atoms share the space.", "Our own script averages the atoms' charges, and gives any maximum of the density on a bond between two like atoms of a non-metal or metalloid to those atoms.", "Electrons between the atoms, as in an electride, count as an atom's unless the density has a maximum there."], "structure": {"cell": {"a": 8.273, "b": 8.463, "c": 2.677}, "sites": [["Cu", "4e", 0.25, 0.25, 0], ["Cu", "4h", 0.2571, 0, 0.5], ["Zn", "4j", 0, 0.3201, 0.5], ["Ge", "2a", 0, 0, 0]], "relaxed_in": "r²SCAN", "starting_structure": "a calculated one from the Alexandria database"}, "values": {"mean_charges_e": {"Cu": -0.08, "Zn": 0.2, "Ge": -0.06}, "charges_of_unlike_sites_e": {"Cu1": -0.11, "Cu2": -0.05}, "mean_basin_volumes_Å3": {"Cu": 12.5, "Zn": 13.6, "Ge": 16.4}}, "ground_state": {"method": "r²SCAN", "program": "our DFT code", "energy_above_hull_meV_per_atom": 132, "magnetic_order": "none"}, "run_times": {"this_property": ["Our DFT code, r²SCAN single point with Bader charges (7 atoms, 864 k-points): 59 s on 4 vCPUs (Intel Xeon)."]}}